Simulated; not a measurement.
{"film": "amorphous Ga₂O₃", "defect": "one added H", "method": "Plane-wave PAW DFT in VASP 6.6.1, with the potentials In_d, Ga_d_GW, Zn, O and H, at 450 eV, in a periodic amorphous cell of about 72 metal atoms, made self-consistent at the one k-point (¼, ¼, ¼). Each run begins with a rough one in PBEsol, which in a charged cell gives a BRMIX warning, as it starts from neutral atoms. Every run is a single point at a structure that r²SCAN relaxed in our DFT code, in a cell that a learned potential had quenched. A defect's structure is a minimum from a search about one site. It needn't be the lowest there, nor its charge the stable one. The cell has one defect for about 100 O, and a uniform background cancels any charge. Its O are matched to the perfect film's by the least movement, which also names any vacant site, and a distance from the defect is from the nearest of that site and its H. The O K edge is the absorption of X-rays by one O's 1s electron, in the dipole approximation, as the mean of three polarisations. The cell is made self-consistent, without spin, with a whole 1s electron or half of one taken from that O and from the cell, in the meta-GGA r²SCAN or LAK. With that density held, the empty levels are found at four special k-points. A line's energy is its level, plus the cost in total energy of the whole hole in the same functional, plus one constant for each method, which puts crystalline ZnO's highest peak at 537.6 eV, the median of seven published spectra, which span 1.1 eV. Lines are Gaussians, 1 eV wide at half height, and there are no vibrations or excitations of a second electron. Everything is for 528 to 548 eV. The edge is where the cross-section first reaches 0.25 Mb, the mean energy is weighted by it, and a peak is a maximum that stands out by 3% of the highest. An initial-state shift is the depth of r²SCAN's 1s level with no hole, less the mean in the perfect cell. For that, the levels of the half of the atoms that lie furthest from the defect are aligned with the perfect cell's. The O is the hydroxyl's, or at a vacancy the one within 4 Å whose level the vacancy changes most, up or down. It's compared with the O at the same site of the perfect film. A film's spectrum would be the mean over all its O. The initial-state shifts aren't corrected for the charged defect's periodic images or background. In, Ga and Zn count as bonded to O within 2.65, 2.35 and 2.5 Å, and to H within 2.45, 2.2 and 2.25, and H to O within 1.3.", "film's_making": "The film is modelled by 8 cubic, periodic and stoichiometric cells of 180 atoms, with no surface and no hydrogen of their own. A learned potential cooled each from a melt, at 10 K/ps from 1,900 to 700 K, at no pressure. r²SCAN relaxed the cells to zero pressure, though a cube keeps a shear stress of about 1 GPa, and aged them: it put a vacancy (neutral, and +2) or a proton at each O, or a hydride beside each metal atom, relaxed, undid that and relaxed again, and kept any form that was over 0.04 eV lower with no O–O or metal–metal bond. A wider search can still find lower ones. A sputtered or ALD film isn't made so, and its structure may differ.", "known_errors": "At three sites in r²SCAN with a whole hole, a 3×3×3 mesh in place of the four k-points changed the cross-section by 1% on average, and moved the edge and peaks by at most 0.1 eV, though a faint peak can come or go. No larger cell was tried, and no second code has repeated a spectrum.", "lab_check": "Six measured peaks of crystalline β-Ga₂O₃, In₂O₃ and Mg(OH)₂ were compared with our nearest ones. On the scale that we had fixed beforehand, from the highest peaks of ZnO and MgO, r²SCAN's with a whole hole were 1.0 eV off on average, or 30% of the peaks' spacing, which misses our bar of 15%. That matched different peaks of MgO, so after seeing the spectra we set the scale here on ZnO alone. On it the miss is 0.5 eV (15%) with a whole hole in either functional, which is no fresh test. Half a hole does as well on the oxides, but gives no separate first peak in the hydroxide. The heights weren't checked, and we found no measured spectrum of a film like these or of a defect.", "series": "O K edges: added H atoms in amorphous Ga₂O₃", "cell": {"name": "cell 7, site 166", "atoms_with_no_defect": "Ga72 O108", "side_Å": 12.8, "film's_density_g/cm³": 5.26}, "charge": "+1", "hydrogen_is": "a hydroxyl", "atoms_within_4_Å_of_the_defect_or_described_below,_by_their_numbers_in_this_cell,_xyz_in_Å": "H 180: 0.00 0.00 0.00; O 97: 0.32 -0.68 0.62; O 151: -0.54 1.42 -1.16; Ga 53: 1.95 -1.39 -0.01; O 165: -0.71 1.53 1.75; Ga 64: -0.03 2.45 0.29; Ga 20: -0.21 -0.24 2.45; O 166: 1.73 1.88 0.41; Ga 10: -2.14 0.59 -1.40; O 143: 1.23 -1.65 -1.75; O 138: -2.02 -1.28 -1.33; Ga 27: -1.65 -2.45 0.09; O 176: -2.01 -1.47 1.76; Ga 42: 2.65 1.44 -1.17; O 102: 3.31 -0.23 -0.49; O 154: 1.50 0.40 3.03; Ga 16: 1.03 -0.40 -3.34; Ga 7: 2.38 1.69 2.10; O 115: -0.37 -3.44 1.00; O 170: 2.22 -2.52 1.40; O 106: -3.53 1.03 -0.28; O 136: 1.50 3.04 -1.85; O 88: 2.48 0.69 -2.92; O 174: -0.64 -1.22 -3.72", "O": "atom 97", "is": "a hydroxyl's O", "neighbours_(and_how_many_O_each_metal_has)": "Ga at 1.88 Å (4 O), Ga at 1.96 Å (6 O); H at 0.978 Å", "from_the_defect_Å": 0.98, "in_the_perfect_film": "Ga at 1.83 Å (4 O), Ga at 1.89 Å (6 O), Ga at 2.07 Å (5 O)", "moved_from_there_Å": 0.3, "initial-state_shift_in_r²SCAN_eV": 0.75, "of_which_the_change_from_the_perfect_film_eV": 1.37, "absorption_in_the_perfect_film": {"cross-section_in_Mb_at_every_0.5_eV_from_528_eV": {"r²SCAN, whole hole": "0.00 0.00 0.00 0.00 0.00 0.00 0.02 0.06 0.16 0.37 0.63 0.92 1.16 1.07 0.78 0.61 0.57 0.52 0.49 0.46 0.48 0.65 0.93 1.05 0.99 0.91 0.84 0.71 0.60 0.52 0.44 0.36 0.34 0.34 0.34 0.33 0.36 0.38 0.34 0.30 0.30", "r²SCAN, half a hole": "0.00 0.00 0.00 0.00 0.00 0.01 0.03 0.08 0.17 0.30 0.50 0.78 0.96 1.03 0.97 0.85 0.76 0.65 0.51 0.44 0.50 0.70 0.90 1.02 1.15 1.19 1.11 0.99 0.88 0.73 0.56 0.48 0.46 0.44 0.41 0.43 0.46 0.43 0.38 0.36 0.38", "LAK, whole hole": "0.00 0.00 0.00 0.00 0.00 0.00 0.02 0.07 0.17 0.39 0.63 0.90 1.11 1.02 0.77 0.60 0.54 0.49 0.48 0.45 0.46 0.62 0.90 1.02 0.98 0.89 0.79 0.68 0.58 0.51 0.44 0.37 0.33 0.33 0.33 0.32 0.35 0.37 0.33 0.29 0.29"}, "peaks_in_eV_(and_Mb)": {"r²SCAN, whole hole": "534.1 (1.18), 539.5 (1.05), 546.4 (0.38)", "r²SCAN, half a hole": "534.5 (1.03), 540.4 (1.19), 546.0 (0.46)", "LAK, whole hole": "534.1 (1.12), 539.5 (1.02), 546.4 (0.37)"}, "edge_eV": {"r²SCAN, whole hole": 532.25, "r²SCAN, half a hole": 532.31, "LAK, whole hole": 532.2}, "mean_energy_eV": {"r²SCAN, whole hole": 538.94, "r²SCAN, half a hole": 539.36, "LAK, whole hole": 538.93}}, "absorption_with_the_defect": {"cross-section_in_Mb_at_every_0.5_eV_from_528_eV": {"r²SCAN, whole hole": "0.00 0.00 0.00 0.00 0.00 0.00 0.00 0.00 0.00 0.00 0.01 0.05 0.13 0.29 0.53 0.89 1.24 1.42 1.36 1.15 1.05 0.93 0.77 0.70 0.79 0.98 0.95 0.84 0.84 0.81 0.65 0.48 0.39 0.38 0.35 0.34 0.34 0.35 0.36 0.36 0.33", "r²SCAN, half a hole": "0.00 0.00 0.00 0.00 0.00 0.00 0.00 0.00 0.00 0.01 0.02 0.06 0.13 0.22 0.38 0.61 0.78 0.82 0.82 0.93 1.06 1.03 0.98 0.95 1.04 1.20 1.19 1.13 1.21 1.19 0.95 0.72 0.62 0.54 0.47 0.45 0.44 0.44 0.46 0.45 0.40", "LAK, whole hole": "0.00 0.00 0.00 0.00 0.00 0.00 0.00 0.00 0.00 0.00 0.01 0.04 0.12 0.26 0.48 0.83 1.22 1.48 1.46 1.17 0.98 0.88 0.75 0.67 0.71 0.91 0.97 0.85 0.82 0.80 0.66 0.49 0.39 0.37 0.36 0.34 0.33 0.33 0.34 0.35 0.34"}, "peaks_in_eV_(and_Mb)": {"r²SCAN, whole hole": "536.6 (1.43), 540.7 (1.00)", "r²SCAN, half a hole": "538.1 (1.07), 540.7 (1.22), 542.2 (1.23)", "LAK, whole hole": "536.7 (1.52), 540.8 (0.98)"}, "edge_eV": {"r²SCAN, whole hole": 534.39, "r²SCAN, half a hole": 534.61, "LAK, whole hole": 534.47}, "mean_energy_eV": {"r²SCAN, whole hole": 539.84, "r²SCAN, half a hole": 540.68, "LAK, whole hole": 539.86}}, "change_from_the_perfect_film_eV": {"edge": {"r²SCAN, whole hole": 2.14, "r²SCAN, half a hole": 2.29, "LAK, whole hole": 2.27}, "mean energy": {"r²SCAN, whole hole": 0.9, "r²SCAN, half a hole": 1.32, "LAK, whole hole": 0.93}}, "run_times": ["r²SCAN ground state, with core levels and field gradients, in VASP, 2 runs (180 to 181 atoms): 590 to 1,113 s each on 16 vCPUs (AMD EPYC).", "r²SCAN single point with a core hole, and its absorption at that density, in VASP, 2 runs (180 to 181 atoms): 1,500 to 1,928 s each on 16 vCPUs (Intel Xeon).", "r²SCAN single point with half a core hole, and its absorption at that density, in VASP, 2 runs (180 to 181 atoms): 2,043 to 2,147 s each on 16 vCPUs (AMD EPYC).", "LAK single point with a core hole, and its absorption at that density, in VASP, 2 runs (180 to 181 atoms): 1,741 to 2,331 s each on 16 vCPUs (Intel Xeon).", "LAK ground state, with core levels and field gradients, in VASP, 2 runs (180 to 181 atoms): 530 to 726 s each on 16 vCPUs (AMD EPYC)."]}